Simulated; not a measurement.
{"formula": "MnPd7Bi2As2", "space_group": "I4/mmm", "property": "relaxed structure and formation energy", "method": {"name": "r²SCAN", "program": "our DFT code", "known_error": "On magnetic metals in our tests, it missed measured formation enthalpies by 0.08 eV per atom and volumes by 2% on average. Its competing phases and elements may have used any of our builds. Put on one zero, their energies agreed within 0.13 meV per atom in nine of ten, but about one magnetic run in fifty ended in another state."}, "notes": ["A learned potential took the relaxation's first steps, and DFT finished it. No distortion of lower symmetry was looked for, except any that an order of spins or orbitals brings, so the crystal may be unstable against one.", "The values with spin–orbit coupling rest on a further run, with no atom moved and the spins started along c. All the others leave it out. In our tests on six compounds, our DFT code and VASP differed by 0.01 eV per atom on average in the coupling's effect on the formation energy.", "The hull is built from a list of measured and predicted phases of these elements, in the same method. Most of those were relaxed by a learned potential and then loosely by DFT, which in a few left the potential's cell as it was.", "In our tests the cohesive energies of 22 transition metals missed by 0.4 eV per atom on average, and a compound carries its elements' errors in proportion.", "Without spin–orbit coupling, which lowers free atoms of Tl, Pb, Bi and Po, the cohesive energy is too high.", "The states at the Fermi level are averaged over about 0.1 eV.", "A label such as Pd1 counts that element's sites, in the structure's order.", "Our list of phases has no other structure of this formula, so none was compared.", "r²SCAN can give a metal moments that are too large, or that the real one lacks, and can choose the wrong order."], "caution": "Some of these results are doubtful; see the notes after them.", "structure": {"cell": {"a": 3.944, "c": 30.061}, "sites": [["Mn", "2a", 0, 0, 0], ["Pd", "2b", 0, 0, 0.5], ["Pd", "4e", 0, 0, 0.3053], ["Pd", "8g", 0, 0.5, 0.0655], ["Bi", "4e", 0, 0, 0.2116], ["As", "4e", 0, 0, 0.3864]], "relaxed_in": "r²SCAN", "before_relaxation": {"source": "a calculated one from the Alexandria database", "space_group": "C2/m", "cell": {"a": 5.714, "b": 5.674, "c": 14.055, "beta": 97.09}, "sites": [["Mn", "2a", 0, 0, 0], ["Pd", "2b", 0, 0.5, 0], ["Pd", "4i", 0.3487, 0, 0.5731], ["Pd", "8j", 0.2081, 0.25, 0.8607], ["Bi", "4i", 0.1268, 0, 0.3846], ["As", "4i", 0.4258, 0, 0.7555]]}}, "values": {"formation_energy_eV_per_atom": -0.332, "energy_above_hull_meV_per_atom": 53, "cohesive_energy_eV_per_atom": 3.85, "band_gap_eV": 0.0, "states_at_fermi_level_per_eV_per_atom": 0.4, "unenhanced_sommerfeld_coefficient_mJ_per_K2_per_mol_of_atoms": 0.94, "density_g_per_cm3": 9.71, "volume_Å3_per_atom": 19.49, "magnetic_order": "ferromagnetic", "kind_of_order_is_decided_in_this_method": true, "net_moment_μB_per_formula_unit": 4.33, "formation_energy_with_spin_orbit_eV_per_atom": -0.316, "band_gap_with_spin_orbit_eV": 0.0, "states_at_fermi_level_with_spin_orbit_per_eV_per_atom": 0.41, "dimensions_of_bonding": 3, "is_polar": false, "nearest_neighbours_Å": {"Pd–As": 2.44, "Mn–Pd": 2.79, "Pd–Pd": 2.79, "Pd–Bi": 2.82}, "neighbours": {"Mn": "12 Pd at 2.79 Å [cuboctahedron]", "Pd1": "8 Pd at 2.79 Å and 4 Mn at 2.79 Å [cuboctahedron]", "Pd2": "1 As at 2.44 Å and 5 Bi (1 at 2.82 and 4 at 2.83 Å)", "Pd3": "2 As at 2.44 Å (108° apart), 2 Mn at 2.79 Å and 6 Pd at 2.79 Å", "Bi": "5 Pd (1 at 2.82 and 4 at 2.83 Å) [square pyramid]", "As": "5 Pd at 2.44 Å"}, "shortest_distances_of_other_pairs_Å": {"Bi–Bi": 3.62, "Mn–Mn": 3.94}, "lowest_mixture_of_other_formulas": [{"formula": "MnPd5As", "space_group": "P4/mmm", "share_of_atoms": 0.5, "formation_energy_eV_per_atom": -0.448, "structure_is_from": "OQMD"}, {"formula": "PdBi", "space_group": "P6_3/mmc", "share_of_atoms": 0.333, "formation_energy_eV_per_atom": -0.298, "structure_is_from": "the Materials Project"}, {"formula": "PdAs2", "space_group": "Pa-3", "share_of_atoms": 0.143, "formation_energy_eV_per_atom": -0.345, "structure_is_from": "the Materials Project"}, {"formula": "MnPd", "space_group": "P4/mmm", "share_of_atoms": 0.024, "formation_energy_eV_per_atom": -0.544, "structure_is_from": "the Materials Project"}], "energy_above_that_mixture_meV_per_atom": 53}, "notes_on_the_results": {"notes": ["The crystal's relaxation moved far from the starting structure.", "The crystal's relaxation began in space group C2/m with 12 atoms in the primitive cell, and ended within 0.03 Å of the higher symmetry of space group I4/mmm.", "The formation energy is relative to antiferromagnetic δ-Mn (lower in r²SCAN than its usual form), fcc Pd (ferromagnetic in r²SCAN, unlike the real metal; the moments lower that metal by about 10 meV per Pd atom), rhombohedral Bi and black As (not its usual form)."]}, "run_times": {"relaxation_and_ground_state": ["The learned potential PET-OMat, first guess at the structure, which DFT may not use (12 atoms): 7 s on 4 vCPUs (AMD EPYC).", "Our DFT code, r²SCAN single point (12 atoms, 48 k-points, spin-polarised): 30 s on 4 vCPUs (Intel Xeon).", "Our DFT code, r²SCAN single point, 11 runs (spin-polarised, light settings): from 15 s (12 atoms, 196 k-points) to 3.0 min (48 atoms, 64 k-points) on 16 vCPUs (Intel Xeon), summing to 11 min.", "Our DFT code, r²SCAN relaxation, 7 runs (spin-polarised): from 44 s (24 atoms, 100 k-points, 4 steps) to 1.9 min (24 atoms, 242 k-points, 4 steps) on 16 vCPUs, summing to 8.0 min.", "Our DFT code, r²SCAN single point with band energies (12 atoms, 484 k-points, bands at 264 k-points, spin-polarised): 76 s on 16 vCPUs (Intel Xeon).", "Our DFT code, r²SCAN single point with density of states (12 atoms, 100 k-points, 800-point k-mesh for the density of states, spin-polarised): 60 s on 16 vCPUs (Intel Xeon).", "Our DFT code, r²SCAN+SOC single point with density of states (12 atoms, 100 k-points, 800-point k-mesh for the density of states): 1.8 min on 16 vCPUs (Intel Xeon).", "Together these used 6.2 vCPU-hours."]}}